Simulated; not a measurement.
{"formula": "PbSeBr6", "space_group": "R-3", "property": "band gap", "method": {"name": "HSE06, without phonons or spin–orbit coupling, but for the values that name the coupling", "program": "dft", "known_error": "In our tests on ten halides of Tl or Pb, HSE06 without spin–orbit coupling missed the measured gap by 0.3 eV on average, either way."}, "notes": ["The change that spin–orbit coupling makes to the gap is from HSE06 made self-consistent with it.", "In our tests on five halides of Tl or Pb, HSE06's gap with the coupling was 0.4 to 1.0 eV narrower than the measured one.", "Coordinates of k are in the reciprocal axes of the conventional cell."], "structure": {"cell": {"a": 6.749, "c": 18.904}, "sites": [["Pb", "3a", 0, 0, 0], ["Se", "3b", 0, 0, 0.5], ["Br", "18f", -0.0004, 0.3727, 0.089]], "relaxed_in": "r²SCAN+rVV10", "starting_structure": "a calculated one from the Alexandria database"}, "values": {"band_gap_eV": 1.74, "gap_type": "indirect", "valence_top_at": "Γ", "conduction_bottom_at": "zone-boundary point k = (0, 0.5, 1)", "least_direct_gap_eV": 1.91, "least_direct_gap_at": "Γ", "band_gap_with_spin_orbit_eV": 1.5, "gap_type_with_spin_orbit": "direct, or nearly so", "least_direct_gap_with_spin_orbit_eV": 1.5}, "ground_state": {"method": "r²SCAN+rVV10", "program": "dft", "energy_above_hull_meV_per_atom": 70, "band_gap_eV": 1.34, "band_gap_with_spin_orbit_eV": 1.16, "magnetic_order": "none"}, "run_times": {"this_property": ["HSE06 single point with band energies (8 atoms, 4×4×4 k-mesh, bands at 1 k-point): 13 s on 16 vCPUs (Intel Xeon).", "HSE06 single point (8 atoms, 16 k-points): 8 s on 16 vCPUs (Intel Xeon).", "HSE06+SOC single point (8 atoms, 16 k-points): 44 s on 16 vCPUs (Intel Xeon).", "Together these used 17 vCPU-minutes."]}}